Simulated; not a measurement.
{"formula": "Ba4Ru3O10", "space_group": "Cmce", "property": "relaxed structure and ground state", "method": {"name": "SCAN", "program": "VASP 6.6.1", "in_general": "The crystal is relaxed with density functional theory in VASP, a plane-wave PAW code, using SCAN, a meta-GGA functional, with spin. DFT starts from a learned potential's guess (PET-MAD or PET-OMat) where that lies near the starting structure, and from the starting structure too where the guess goes far. A few collinear magnetic orders are tried wherever a moment survives, and the relaxation keeps the starting symmetry unless such an order lowers it. All this is at 0 K, for perfectly ordered crystals, without zero-point energy, spin–orbit coupling, a Hubbard U or long-range dispersion forces. VASP gives the energies, forces and stresses, and our own optimiser moves the atoms and the cell, with the stress corrected for the finite cutoff."}, "values": {"volume_Å3_per_atom": 14.71, "density_g_per_cm3": 6.72, "formation_energy_eV_per_atom": -2.204, "band_gap_eV": 0.49, "least_direct_gap_eV": 0.52, "magnetic_order": "antiferromagnetic", "net_spin_moment_μB_per_formula_unit": 0.0, "largest_atomic_spin_moment_μB": 1.08}, "structure": {"cell": {"a": 5.772, "b": 13.254, "c": 13.076}, "sites": [["Ba", "8f", 0, 0.0357, 0.3622], ["Ba", "8f", 0, 0.2383, 0.1112], ["Ru", "4a", 0, 0, 0], ["Ru", "8f", 0, 0.124, 0.8509], ["O", "8e", 0.25, 0.3778, 0.25], ["O", "8f", 0, 0.0334, 0.1538], ["O", "8f", 0, 0.232, 0.3534], ["O", "16g", 0.2296, 0.1118, 0.9637]], "relaxed_in": "SCAN", "starting_structure": "a calculated one from the Materials Project", "before_relaxation": {"space_group": "Cmce", "cell": {"a": 5.823, "b": 13.325, "c": 13.107}, "sites": [["Ba", "8f", 0, 0.0352, 0.3616], ["Ba", "8f", 0, 0.2403, 0.1118], ["Ru", "4a", 0, 0, 0], ["Ru", "8f", 0, 0.1233, 0.8515], ["O", "8e", 0.25, 0.3796, 0.25], ["O", "8f", 0, 0.034, 0.1518], ["O", "8f", 0, 0.2334, 0.353], ["O", "16g", 0.2308, 0.1099, 0.9651]]}}, "notes_on_the_results": {"notes": ["Relaxed Ba₄Ru₃O₁₀: space group Cmce, 34 atoms in the primitive cell, 14.71 Å³ per atom, 6.72 g/cm³", "Neighbours: Ba1 has 10 O at 2.60 to 2.94 Å. Ba2 has 10 O at 2.71 to 3.17 Å [1 more O at 3.39 Å]. Ru1 has 6 O (4 at 2.04 and 2 at 2.06 Å) and 2 Ru at 2.55 Å [RuO₆ octahedron, angles 81 to 99°]. Ru2 has 6 O at 1.91 to 2.09 Å and 1 Ru at 2.55 Å [RuO₆ octahedron, angles 84 to 95°]. O1 has 2 Ru at 1.96 Å (179° apart) and 4 Ba (2 at 2.94 and 2 at 2.97 Å). O2 and O4 have 2 Ru at 1.99 to 2.09 Å (76 to 78° apart) and 4 Ba at 2.71 to 2.94 Å. O3 has 1 Ru at 1.91 Å and 4 Ba (1 at 2.60, 2 at 2.92 and 1 at 3.17 Å). The shortest Ba–Ru distance is 3.43 Å and Ba–Ba 3.72 Å.", "Formation energy: −2.204 eV per atom, from bcc Ba (space group Im-3m), hcp Ru (space group P6_3/mmc) and O₂ molecules.", "Magnetism: antiferromagnetic, with no net moment. Spins are opposed in all of the Ru2–Ru2 pairs at 3.91 Å and in all at 5.10 Å. The spins form alternating (001) layers, 2.6 to 3.9 Å apart. The pairs that O bridges at over 140° are Ru–O–Ru at 3.91 Å (179°), all opposed. The moments within atomic spheres, whose radii are about 0.4 of each atom's shortest bond and so grow with it, are Ru2 ±1.08, O2 ±0.05, O3 ±0.16, O4 ±0.08 μB.", "This is the lowest state found from eight collinear starts. On the structure relaxed from parallel spins, rougher runs with fewer k-points give the states these energies in meV per magnetic atom, by the share of Ru2–Ru2 pairs that are opposed: this order (all at 3.93 Å, all at 5.07 Å and all at 5.87 Å), −22; none at 3.93 Å, all at 5.07 Å and all at 5.87 Å, −21; parallel, 0; all at 3.93 Å, none at 5.07 Å and all at 5.87 Å, +55. With each relaxed and with the full k-points, this state lies 32 meV per magnetic atom below parallel spins. The list leaves out further states, from +57 up. The atoms that count as magnetic here are 2/3 of the Ru.", "Band gap (SCAN): 0.49 eV, indirect, from the zone-boundary point k = (0, 1, 0) to a point near k = (0.39, 0, 0). The least direct gap is 0.52 eV, at a point near k = (0.42, 0, 0). Here k is in the reciprocal axes of the conventional cell."]}, "run_times": {"this_calculation": ["The learned potential PET-MAD, first guess at the structure, which DFT may not use (34 atoms): 12 s on 4 vCPUs (AMD EPYC).", "VASP, SCAN single point, 2 runs (34 atoms, light settings): 19 min (24 k-points) and 23 min (12 k-points, spin-polarised) on 4 vCPUs (AMD EPYC).", "VASP, SCAN single point, 10 runs (spin-polarised): from 12 min (34 atoms, 24 k-points, light settings) to 61 min (68 atoms, 12 k-points, light settings) on 16 vCPUs, summing to 4.4 h.", "The learned potential PET-OMat, finite-difference Hessian to precondition DFT's relaxation, 2 runs (34 atoms): 10 s each on 4 vCPUs.", "VASP, SCAN relaxation, 2 runs (34 atoms, 24 k-points, spin-polarised, 7 steps): 2.0 to 2.9 h each on 16 vCPUs (AMD EPYC).", "VASP, SCAN single point with band energies (34 atoms, 48 k-points, bands at 104 k-points, spin-polarised): 2.1 h on 16 vCPUs (AMD EPYC).", "Together these used 183 vCPU-hours."]}}